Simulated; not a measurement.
{"formula": "C18H6Mn3O12", "space_group": "P2_1/c", "property": "orbital make-up of the electronic states", "method": {"name": "r²SCAN+rVV10, with Löwdin's projections of the states", "program": "our DFT code", "known_error": "In our tests on 61 crystals, our DFT code and VASP agreed within 0.05 eV on a centre and 1 point on a share nine times in ten, but another choice of orbitals often changes a share by 10 to 60% of itself, and typically moves a centre by 0.1 eV, or by 0.3 for an early metal's d and 0.7 for a metal's p."}, "notes": ["Our DFT code projects the states on free atoms' orbitals, made orthogonal by Löwdin's method, and our own script averages over energy, so counts and shares are approximate.", "A shell's centre is the mean energy of the middle 80% of its filled states, over all its element's atoms, and its marks are the means around their 10% and 90% points. Its count includes its share of the bonds, so a formally empty shell has one too.", "Energies are from the valence-band top, and states are counted down to −12 eV. A shell may have gaps between its marks, so its centre is a mean and needn't be a level. Weight in a distant band can pull a mark far out, and the centre too.", "The shares of the highest filled and the lowest empty state are means over any states that are degenerate with them. Those within 0.3 eV can differ, since a flatter band nearby can outweigh that state.", "The rest of the states lies in shells that aren't named, such as most elements' outer s, or in no orbital, as between the atoms. Most metals' empty p shells aren't projected on, so their neighbours' counts and shares take in part of that weight.", "The remaining notes are on the crystal's structure and ground state.", "Without a U, the gap in r²SCAN+rVV10 of a compound with moments on an open d shell can be several times too narrow.", "r²SCAN+rVV10 can choose the wrong magnetic order, or give one to a crystal that really has none."], "caution": "Some of these results are doubtful; see the notes after them.", "values": {"filled_shells": {"Mn 3d": {"electrons_per_atom": 5.2, "centre_eV": -2.35, "lower_mark_eV": -5.3, "upper_mark_eV": -0.7}, "H 1s": {"electrons_per_atom": 0.7, "centre_eV": -6.89, "lower_mark_eV": -10.5, "upper_mark_eV": -4.6}, "C 2p": {"electrons_per_atom": 2.3, "centre_eV": -6.29, "lower_mark_eV": -9.9, "upper_mark_eV": -2.6}, "O 2p": {"electrons_per_atom": 4.7, "centre_eV": -5.37, "lower_mark_eV": -9.2, "upper_mark_eV": -2.5}}, "shares_within_0.3_eV_of_the_valence_band_top_percent": {"Mn 3d": 64, "O 2p": 26, "C 2p": 4, "the rest": 6}, "shares_within_0.3_eV_of_the_conduction_band_bottom_percent": {"C 2p": 71, "O 2p": 21, "Mn 3d": 4, "the rest": 4}, "shares_of_the_highest_filled_state_percent": {"Mn 3d": 64, "O 2p": 27, "C 2p": 4, "the rest": 6}, "shares_of_the_lowest_empty_state_percent": {"C 2p": 68, "O 2p": 20, "Mn 3d": 8, "the rest": 4}, "other_spins_edge_below_the_valence_band_top_eV": 0.68, "other_spins_edge_above_the_conduction_band_bottom_eV": 0.1, "top_and_bottom_have_opposite_spins": false}, "structure": {"cell": {"a": 11.298, "b": 6.475, "c": 12.737, "beta": 124.5}, "sites": [["Mn", "2a", 0, 0, 0], ["Mn", "4e", 0.0961, 0.2155, 0.2731], ["H", "4e", 0.3837, 0.6587, 0.4285], ["H", "4e", 0.3734, 0.1624, 0.0281], ["H", "4e", 0.4388, 0.619, 0.0726], ["C", "4e", 0.1386, 0.6711, 0.2201], ["C", "4e", 0.1666, 0.6201, 0.9852], ["C", "4e", 0.2736, 0.658, 0.2259], ["C", "4e", 0.2877, 0.6448, 0.1232], ["C", "4e", 0.3044, 0.1479, 0.1968], ["C", "4e", 0.3967, 0.6571, 0.3506], ["C", "4e", 0.4262, 0.638, 0.1501], ["C", "4e", 0.4524, 0.1496, 0.226], ["C", "4e", 0.4678, 0.1563, 0.125], ["O", "4e", 0.048, 0.6854, 0.6608], ["O", "4e", 0.0491, 0.7201, 0.9374], ["O", "4e", 0.12, 0.547, 0.2864], ["O", "4e", 0.1905, 0.5021, 0.9216], ["O", "4e", 0.2039, 0.1162, 0.082], ["O", "4e", 0.2878, 0.1775, 0.2857]], "relaxed_in": "r²SCAN+rVV10", "starting_structure": "a measured one from the Crystallography Open Database"}, "ground_state": {"method": "r²SCAN+rVV10", "program": "our DFT code", "energy_above_hull_meV_per_atom": 182, "magnetic_order": "ferrimagnetic", "kind_of_order_is_decided_in_this_method": false}, "notes_on_the_results": {"notes": ["What a shell has below the lowest energy that is counted, as in the 2s bands of N, O and F, is left out, so its count can be short. That limit may run through a band here, so the marks and centres of H 1s may depend on it.", "The remaining notes are on the crystal's structure and ground state.", "The magnetic order is undecided, since the lowest states are too close to rank with confidence.", "The gap depends on the order: in r²SCAN+rVV10 and on the same k-points, another state, with opposed spins and no net moment, has a gap that is 0.07 eV wider."]}, "run_times": {"this_property": ["Our DFT code, r²SCAN+rVV10 single point with density of states (78 atoms, 36 k-points, 324-point k-mesh for the density of states, spin-polarised): 8.3 min on 16 vCPUs (AMD EPYC)."]}}